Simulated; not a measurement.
{"formula": "Co2N", "space_group": "Pnnm", "property": "dilute substitutional solute", "of": {"solute": "Te"}, "method": {"name": "r²SCAN supercell, relaxed in a fixed cell and corrected for its strain", "program": "dft", "known_error": "In pure non-magnetic metals, plain r²SCAN missed 22 measured heats of solution by 0.13 eV on average and up to 0.5, 32 changes of volume by 0.6 Å³ and up to 3.8, with transition metals' the worst, and 18 bindings with a vacancy by 0.07 eV and up to 0.2, and all three heats at saturation were 0.3 to 0.7 eV too high; no compound was checked; no magnet was checked in this functional."}, "notes": ["One atom of Te took the place of one of Co or N in an antiferromagnetic supercell of 96 atoms that repeats every 10.3 Å, and the atoms were relaxed in the fixed cell. Each of two unlike sites was calculated.", "The remaining notes are on the crystal's structure and ground state.", "r²SCAN can give a metal moments that are too large, or that the real one lacks, and can choose the wrong order.", "r²SCAN puts the magnetic metals Cr, Fe and Co too low in energy beside many of their compounds, so this crystal's energy above the hull may be too high."], "caution": "Some of these results are doubtful; see the notes after them.", "structure": {"cell": {"a": 4.297, "b": 4.575, "c": 2.796}, "sites": [["Co", "4g", 0.2603, 0.3274, 0], ["N", "2a", 0, 0, 0]], "relaxed_in": "r²SCAN", "starting_structure": "a measured one from the Crystallography Open Database"}, "values": {"replaces": "Co", "heat_of_solution_from_its_element_eV": 4.37, "chemical_potential_of_the_replaced_atom_for_that_heat_from_its_element_eV": 0.0, "heat_of_solution_at_saturation_eV": 4.62, "change_of_volume_Å3_per_solute_atom": 15.9}, "ground_state": {"method": "r²SCAN", "program": "dft", "energy_above_hull_meV_per_atom": 197, "magnetic_order": "antiferromagnetic"}, "notes_on_the_results": {"notes": ["Its heat of solution on Co is 4.37 eV, counted from trigonal Te (space group P3_121). By these energies the host lies above a mixture of other phases, and so can't grow in equilibrium. The conditions that those would set stand in for its growth, with a chemical potential, counted from the element at 0 K, of 0.00 eV for Co. Those conditions are richer in its gas than 1 bar at 1000 K, so that limit isn't kept here. The heat would be 4.37 eV on N. At saturation the heat on Co is 4.62 eV, with chemical potentials, counted from the elements at 0 K, of −0.25 eV for Te and 0.00 eV for Co, in equilibrium with elemental Co and solid CoTe₂ from the Materials Project. The higher the heat at saturation, the less dissolves. The host lies 192 meV per atom above its competing phases of other formulas, and is taken as level with them for the chemical potentials, which is a convention: setting them by the host and some of those phases could move a heat by many times that much.", "With the Te on Co, relaxing moves the nearest atoms: 3 N by 0.36 to 0.47 Å outwards. The Te ends 0.46 Å off the site, and as nearest neighbours has 3 N at 2.29 to 2.48 Å and 5 Co at 2.45 to 2.62 Å. By the cell's stress and the host's bulk modulus, each atom of Te would swell the crystal by 15.9 Å³, or 174% of a mean atom's volume. For the fixed cell's strain, 0.12 eV has been taken off its energy there. For a large misfit, larger cells changed the heats by up to 0.2 eV in our three tests, and may change them by more. The Te itself has next to no moment. The cell has a net moment of 1.98 μB.", "On N the Te would change the volume by +23.3 Å³, ends 0.58 Å off the site, and has 6 Co at 2.28 to 2.50 Å.", "No site between the atoms was calculated. Each cell was relaxed again after the Te had been pushed 0.3 Å off its place, so that no symmetry could hold it. That lowered the cell's energy by 0.09 eV for the lone Te on N, and the results above are for that form. A lower form may still have been missed. Zero-point motion and the entropy of vibrations are left out.", "The remaining notes are on the crystal's structure and ground state.", "In its magnetic order, a distortion shifts atoms by up to 0.01 Å, which is averaged out in the structure that is given."]}, "run_times": {"this_property": ["Choice of a supercell: 3 s on 16 vCPUs (AMD EPYC).", "r²SCAN single point, 3 runs (12 atoms, 1,536 k-points, spin-polarised): 24 to 26 s each on 16 vCPUs (AMD EPYC), summing to 76 s.", "r²SCAN single point, 3 runs (96 atoms, 192 k-points, spin-polarised): 14 to 28 min each on 32 vCPUs, summing to 61 min.", "r²SCAN relaxation in a fixed cell, 7 runs (96 atoms, 3×3×3 k-mesh, spin-polarised): from 6.7 min (5 steps) to 17 min (12 steps) on 16 vCPUs (AMD EPYC), summing to 67 min.", "Together these used 51 vCPU-hours.", "Its runs, timed or not, include those on the perfect crystal, but not any shared ones behind its elements' energies and its competing phases."]}}